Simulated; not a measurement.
{"formula": "UNp2O6", "space_group": "Immm", "property": "effective masses", "method": {"name": "r²SCAN without spin–orbit coupling or phonons, as the bare bands' conductivity masses, averaged over each edge's carriers at 300 K", "program": "The DFT code and BoltzTraP2 26.3.1"}, "notes": ["A carrier's mass is the harmonic mean over directions.", "The distance to the next band is the least at one k-point, among the states within 0.1 eV of the edge.", "The masses are averaged over magnetic domains.", "The moments are held in their order, which a real crystal may have lost at 300 K. Another order, even of nearly the same energy, can halve or double a heavy mass.", "In reality an actinide's 5f bands are much changed by spin–orbit coupling and by correlation, which are left out, so the figures for any edge that is made of them are only a rough guide.", "The remaining notes are on the crystal's structure and ground state.", "One compound that might be among its lowest competing phases, U₄Np₃O₁₄ (structure by analogy, space group C2/m, with 21 atoms in its primitive cell), went uncalculated, so the energy above the hull may be too low.", "A partly filled 5f shell has several states in r²SCAN, and a calculation can end in one that is up to 0.1 eV per atom above the lowest, with another gap and another ranking of the magnetic orders.", "The ground state's moments on uranium and neptunium are the spins alone, without the orbital moments that spin–orbit coupling brings. The real moments on uranium and neptunium, and their order, may be quite different, or they may vanish.", "r²SCAN puts the filled 5f levels of uranium and neptunium too high and the empty ones too low, so the real gap may be much wider than r²SCAN's, as it was by 1.5 to 2 eV in our tests of three dioxides.", "r²SCAN can choose the wrong magnetic order, or give one to a crystal that really has none."], "caution": "Some of these results are doubtful; see the notes after them.", "values": {"electron_mass_mₑ": 6.4, "electron_masses_by_direction_mₑ": {"along c": 5.1, "along b": 5.6, "along a": 10}, "electron_density_of_states_mass_mₑ": 8.1, "effective_density_of_conduction_states_at_300_K_per_cm3": 5.8e+20, "distance_to_the_next_conduction_band_of_its_spin_eV": 0.0, "hole_mass_mₑ": 11, "hole_masses_by_direction_mₑ": {"along b": 6.1, "along a": 12, "along c": 28}, "hole_density_of_states_mass_mₑ": 15, "effective_density_of_valence_states_at_300_K_per_cm3": 1.4e+21, "distance_to_the_next_valence_band_of_its_spin_eV": 0.0}, "structure": {"cell": {"a": 3.896, "b": 5.442, "c": 11.368}, "sites": [["U", "2a", 0, 0, 0], ["Np", "4i", 0, 0, 0.3339], ["O", "4h", 0, 0.2489, 0.5], ["O", "8l", 0, 0.2488, 0.1651]], "relaxed_in": "r²SCAN", "starting_structure": "a calculated one from the Alexandria database"}, "ground_state": {"method": "r²SCAN", "program": "dft", "energy_above_hull_meV_per_atom": 4, "magnetic_order": "antiferromagnetic"}, "notes_on_the_results": {"notes": ["The gap of these bands, 0.31 eV, is well under HSE06's, 1.96, so their edges may be other states than the real ones, or have other shapes.", "The magnetic cell is twice as large as the crystal's primitive cell. That folds the bands, so the next band can be the same one, brought from another wavevector.", "The remaining notes are on the crystal's structure and ground state.", "In its magnetic order, a distortion strains the crystal by up to 0.9% and shifts atoms by up to 0.02 Å, which is averaged out in the structure that is given."], "on_the_method": {"known_error": "We have no test on magnets or on bands as narrow as its electrons' and holes', whose masses depend strongly on the functional, and whose real carriers often hop as small polarons."}}, "run_times": {"this_property": ["r²SCAN single point with band energies, 4 runs (18 atoms, 180 k-points, spin-polarised): from 2.3 min (bands at 306 k-points) to 9.2 min (bands at 320 k-points) on 16 vCPUs (Intel Xeon), summing to 18 min.", "BoltzTraP2, band interpolation and Boltzmann transport (18 atoms, 14 bands, 343 irreducible k-points): 8 s on 4 vCPUs (AMD EPYC).", "Together these used 4.7 vCPU-hours."]}}